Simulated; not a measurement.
{"formula": "SrLaMg", "space_group": "I4mm", "property": "electric field gradients and quadrupole couplings", "method": {"name": "r²SCAN", "program": "dft", "known_error": "In our tests on 74 crystals, none a known magnet or with a U, 83 quadrupole couplings lay typically 10% from the measured ones, but small ones can be far off, and in four salts with nearly degenerate d orbitals Fe's Mössbauer splittings were mostly 1.6 to 3 times too large."}, "notes": ["The gradients are for atoms at rest. Vzz is the tensor's principal value of largest size. A coupling is the size of eQVzz/h, for the isotope's tabulated quadrupole moment Q (Stone, IAEA, INDC(NDS)-0833, 2021).", "The gradients are those of the magnetic state, whose order, uneven filling of the orbitals or slight distortion can give a site a gradient or an asymmetry that the structure's symmetry forbids. Where it makes a site's atoms differ, the largest is given. An NQR line leaves out the hyperfine field of that order, which would split it."], "caution": "Some of these results are doubtful; see the notes after them.", "structure": {"cell": {"a": 3.982, "c": 14.592}, "sites": [["Sr", "2a", 0, 0, 0], ["La", "2a", 0, 0, 0.2874], ["Mg", "2a", 0, 0, 0.6545]], "relaxed_in": "r²SCAN", "starting_structure": "a calculated one from the Alexandria database"}, "values": {"sites": {"Sr": {"Vzz_1e21_V_per_m2": -2.45, "asymmetry": 0.0, "isotope": "87Sr", "quadrupole_coupling_size_MHz": 18.1, "highest_NQR_line_MHz": 3.01}, "La": {"Vzz_1e21_V_per_m2": -0.92, "asymmetry": 0.0, "Vzz_axis": "along c", "isotope": "139La", "quadrupole_coupling_size_MHz": 4.57, "highest_NQR_line_MHz": 0.98}, "Mg": {"Vzz_1e21_V_per_m2": 0.34, "asymmetry": 0.0, "isotope": "25Mg", "quadrupole_coupling_size_MHz": 1.64, "highest_NQR_line_MHz": 0.491}}}, "ground_state": {"method": "r²SCAN", "program": "dft", "energy_above_hull_meV_per_atom": 92, "magnetic_order": "antiferromagnetic"}, "notes_on_the_results": {"notes": ["At Sr and Mg, a coarser mesh of k-points may change the gradient by up to a quarter, or by 0.04 × 10²¹ V/m² where it is small.", "The remaining notes are on the crystal's structure and ground state.", "DFT often gives a metal weak moments that the real one lacks, so this one's may not be real."]}, "run_times": {"this_property": ["r²SCAN single point with electric field gradients, 2 runs (6 atoms, spin-polarised): 29 s (768 k-points) and 63 s (1,734 k-points) on 16 vCPUs."]}}